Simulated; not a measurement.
{"formula": "Ba2InGa", "space_group": "Amm2", "property": "plasma frequency and Fermi velocity", "method": {"name": "r²SCAN", "program": "The DFT code and BoltzTraP2 26.3.1", "known_error": "In our tests on 28 metals, its plasma frequencies missed the measured ones by 13% in the median and were mostly too high, most of all in the magnets Fe and FeSn, at 1.7 and 2.6 times the measured."}, "notes": ["BoltzTraP2 interpolated the bands from 793 irreducible k-points. The sums over the Fermi surface are at 300 K, without spin–orbit coupling. The plasma frequency is Drude's, unscreened. All electrons are taken to have one mean free path λ, which isn't calculated. Correlations that make electrons heavier are left out."], "values": {"plasma_frequency_eV": 1.63, "rms_fermi_velocity_1e5_m_per_s": 2.17, "resistivity_times_mean_free_path_1e-16_ohm_m2": 43.2, "lowest_plasma_frequency_eV": 1.27, "highest_plasma_frequency_eV": 1.98, "resistivity_times_mean_free_path_along_best_axis_1e-16_ohm_m2": 30.7, "resistivity_times_mean_free_path_along_worst_axis_1e-16_ohm_m2": 67.3}, "structure": {"cell": {"a": 7.941, "b": 5.289, "c": 14.359}, "sites": [["Ba", "2a", 0, 0, 0], ["Ba", "2a", 0, 0, 0.2859], ["Ba", "2b", 0.5, 0, 0.1341], ["Ba", "2b", 0.5, 0, 0.4288], ["In", "4c", 0.317, 0, 0.7925], ["Ga", "4c", 0.1625, 0, 0.6231]], "relaxed_in": "r²SCAN", "starting_structure": "a calculated one from the Alexandria database"}, "ground_state": {"method": "r²SCAN", "program": "dft", "energy_above_hull_meV_per_atom": 72, "magnetic_order": "none"}, "notes_on_the_results": {"notes": ["The plasma frequency is 1.98 eV along a, 1.55 along c and 1.27 along b, with a root mean square of 1.63. On their own k-mesh, these sums have 0.81 states per eV and atom at the Fermi level.", "The resistivity times λ is 30.7 × 10⁻¹⁶ Ω m² along a, 45.5 along c and 67.3 along b, with a harmonic mean of 43.2."]}, "run_times": {"this_property": ["r²SCAN single point with band energies (8 atoms, 160 k-points, bands at 56 k-points): 35 s on 4 vCPUs (AMD EPYC).", "r²SCAN single point with band energies, 6 runs (8 atoms, 160 k-points): from 17 s (bands at 122 k-points) to 36 s (bands at 793 k-points) on 16 vCPUs (AMD EPYC), summing to 2.5 min.", "BoltzTraP2, band interpolation and Boltzmann transport, 4 runs (8 atoms, 5 bands): from 2 s (56 irreducible k-points) to 6 s (793 irreducible k-points) on 4 vCPUs (AMD EPYC), summing to 14 s.", "Together these used 43 vCPU-minutes."]}}